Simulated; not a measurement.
{"formula": "MgMnSe2", "space_group": "P-4m2", "property": "surface energy and band edges", "of": {"face": "(1 1 2)", "termination": "MgMnSe2, with MgMnSe2 at 2.08 Å beneath it as cut"}, "method": {"name": "r²SCAN+rVV10 on a slab, with HSE06 for the band edges that are marked so", "program": "dft", "known_error": "Magnets with a gap are untested, and on ten faces of other crystals ionisation energies were on average 0.8 eV too low in r²SCAN and 0.4 eV off in HSE06, and up to 1.7 and 1.1 too low."}, "notes": ["The slab was started in the crystal's magnetic order, and no other was tried at the face.", "The band edges are the crystal's own, and leave out the face's states in the gap.", "The moments are sizes, for each element's outermost atoms, however deep those lie. Each is within a sphere whose radius is about 0.4 of its atom's shortest bond, so a change in that bond at the face changes the value by that alone.", "The cut breaks 4.1 Mg–Se (2.56 Å) and 4.1 Mn–Se (2.53 Å) bonds per nm², for the two new faces together.", "The slab's atoms weren't shaken in DFT, so any distortion that orders the orbitals at the face may have been missed. In our tests with a U on six faces whose ions have a choice of orbitals, shaking lowered two surface energies, by 12 and 23%.", "The slab is bare and stoichiometric. A learned potential (PET-OMat) chose its cut and starting positions, from which r²SCAN+rVV10 relaxed it, with its middle held. A reconstruction may have been missed.", "The remaining notes are on the crystal's structure and ground state.", "Without a U, the gap in r²SCAN+rVV10 of a compound with moments on an open d shell can be several times too narrow.", "r²SCAN+rVV10 can choose the wrong magnetic order, or give one to a crystal that really has none."], "values": {"surface_energy_J_per_m2": 0.64, "ionisation_energy_eV": 6.21, "electron_affinity_eV": 3.38, "ionisation_energy_hse06_eV": 6.7, "electron_affinity_hse06_eV": 3.19, "gap_at_face_eV": 2.44, "filled_surface_states_above_valence_top_eV": 0.28, "empty_surface_states_below_conduction_bottom_eV": 0.12, "tensile_surface_stress_averaged_over_directions_N_per_m": 0.1, "outer_atoms_move_out_from_slab_middle_A": {"Se": 0.14, "Mn": -0.48, "Mg": -0.44}, "moment_within_spheres_of_topmost_atoms_μB": {"Mn": 4.24}, "their_moment_within_spheres_in_the_crystal_μB": {"Mn": 4.26}}, "structure": {"cell": {"a": 4.152, "c": 5.878}, "sites": [["Mg", "1a", 0, 0, 0], ["Mn", "1c", 0.5, 0.5, 0.5], ["Se", "2g", 0, 0.5, 0.255]], "relaxed_in": "r²SCAN+rVV10", "starting_structure": "a calculated one, made by putting other elements into a structure from the Materials Project or the Crystallography Open Database and relaxing it with the learned potential PET-OMat", "slab": {"atoms": 64, "thickness_A": 16.6, "surface_cell": {"a": 5.87, "b": 16.62, "gamma": 90.0}}}, "ground_state": {"method": "r²SCAN+rVV10", "program": "dft", "energy_above_hull_meV_per_atom": 29, "magnetic_order": "antiferromagnetic"}, "run_times": {"this_property": ["The learned potential PET-OMat, first guess at the structure, which DFT may not use (8 atoms): 11 s on 4 vCPUs (AMD EPYC).", "The learned potential PET-OMat, screening and relaxations of candidate slabs, 3 runs (at most 96 atoms): from 37 s (1 face) to 4.0 min (12 faces) on 16 vCPUs, summing to 5.3 min.", "r²SCAN+rVV10 single point, 12 runs (spin-polarised, cell with vacuum): from 14 s (24 atoms, 9 k-points) to 64 s (64 atoms, 8 k-points) on 16 vCPUs (AMD EPYC), summing to 5.7 min.", "r²SCAN+rVV10 single point, 4 runs (spin-polarised): from 10 s (8 atoms, 54 k-points) to 25 s (24 atoms, 4 k-points, cell with vacuum) on 4 vCPUs (AMD EPYC), summing to 70 s.", "r²SCAN+rVV10 relaxation in a fixed cell, 8 runs (spin-polarised, cell with vacuum): from 25 s (24 atoms, 9 k-points, 4 steps) to 49 s (64 atoms, 3 k-points, 4 steps) on 16 vCPUs (AMD EPYC), summing to 4.5 min.", "r²SCAN+rVV10 single point with band energies, 4 runs (spin-polarised, cell with vacuum): from 68 s (32 atoms, 16 k-points, bands at 24 k-points) to 4.0 min (64 atoms, 8 k-points, bands at 18 k-points) on 16 vCPUs (AMD EPYC), summing to 8.0 min.", "r²SCAN+rVV10 single point with band energies (8 atoms, 32 k-points, bands at 1 k-point, spin-polarised): 8 s on 4 vCPUs (AMD EPYC).", "HSE06 single point with band energies (8 atoms, 32 k-points, bands at 2 k-points, spin-polarised): 23 s on 16 vCPUs (AMD EPYC).", "HSE06 single point, 4 runs (spin-polarised, cell with vacuum): from 51 s (24 atoms, 4 k-points) to 2.9 min (40 atoms, 3 k-points) on 16 vCPUs (AMD EPYC), summing to 7.9 min.", "Together these used 8.6 vCPU-hours.", "These runs were for 4 cuts of its faces together."]}}